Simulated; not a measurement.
{"case": "Sb in place of As at the interface of In₀.₅Al₀.₅As on In₀.₅Ga₀.₅As(001)", "method": "The results below are calculated by density functional theory, and not measured. Each follows the name of its functional. The learned potential PET-MAD relaxed 72 starting structures. From its lowest, r²SCAN in our DFT code (PAW, 500 eV, Gaussian smearing of 0.1 eV) relaxed 6 to 0.02 eV/Å on a shifted 3×3 k-mesh, and gave the listed sites' values on 5×5. The cell keeps the clean superlattice's size. HSE06, also in our DFT code, ran on the whole cell at r²SCAN's structures. Its value is its difference from r²SCAN on 2×2, added to r²SCAN's. Taking that on 2×2 with another shift instead moves the energies and shifts that are given by up to 0.01 eV. Band edges are the bulk crystal's in the same functional, placed in the cell by the potential at its atoms. For the lower density, only each region's lowest site, and any undistorted rival of a distorted one, were relaxed again by r²SCAN in a wider cell, with spin where they had it and values on 3×3. The meshes leave a change of under about 0.03 eV between the densities unresolved. A site has spin only where a moment is given. Nothing has spin–orbit coupling.", "check_against_measurements": "Eight partition energies, of B, P and As between Si or Ge and SiGe and of Be and Zn at junctions on GaAs and InP, were compared with values worked out from measured concentrations, after scaling to the measured alloy where that differed. r²SCAN had the preferred side right in all eight and missed them by 0.05 eV (root mean square), and HSE06 by 0.07 eV, against 0.12 eV for guessing no preference. Arsenic was tested only against Ge, and the values on Si are means over two ordered alloys, of which that with 25% Ge gave P no preference. No measurement tested the segregation energies to the interface itself, the shifts, the offsets, any interstitial, any other dopant or host, or any other sort of junction.", "numerical_checks": "In 13 cases at such junctions, r²SCAN single points in VASP came within 0.02 eV of our DFT code's for one segregation energy each and any shift, and a finer k-mesh moved those by up to 0.02 eV. A longer search found no lower site for that energy. In eight more, with Li, Na, Cu, Br, Tl, Pb, Sc and Cd, r²SCAN in VASP came within 0.03 eV.", "limits": "This is one ordered interface at 0 K, with one dopant atom in each cell. It has no steps, dislocations, vacancies, clusters or second phases, which can dominate a real sample, and nothing tests whether so much of the dopant would dissolve.", "interface": "Calculated figures here are r²SCAN's, unless another method is named. The cell is a coherent (001) superlattice of 29 Å of In₀.₅Ga₀.₅As and 29 Å of In₀.₅Al₀.₅As, in the zinc-blende structure, at r²SCAN's lattice constant of In₀.₅Ga₀.₅As (a = 5.890 Å). The In₀.₅Al₀.₅As is stretched by 0.1% in the plane. The In₀.₅Ga₀.₅As is an ordered stand-in for the random alloy, in which every As has two In and two Ga neighbours. Its cations have the CuAu order, along an axis in the interface's plane. The In₀.₅Al₀.₅As is an ordered stand-in for the random alloy, in which every As has two In and two Al neighbours. Its cations have the CuAu order, along an axis in the interface's plane. The two crystals share a plane of As at each interface, which is counted with the crystal below it. The atoms and the period were relaxed in r²SCAN from the ideal lattice's sites. No intermixed or stepped interface was tried, and there are no dislocations.", "definitions": "The segregation energy is that of the cell with Sb on the lowest site found at the interface, less that with it on the lowest found in one side's interior, both in place of As. It is negative where the dopant prefers the interface, which reaches from about 3.7 Å under the boundary to 3.7 Å over it. The boundary is the height at which In₀.₅Ga₀.₅As, below, meets In₀.₅Al₀.₅As. The energies in sites count from that lowest site at the interface. Every cell is neutral and has one dopant, so in an interior too the dopants form a sheet. Its carriers can pass to the other side, 1 to 2 nm away, so that reference isn't a bulk crystal's at a set Fermi level. The shift is the rise that the dopant gives to the bands of In₀.₅Al₀.₅As against those of In₀.₅Ga₀.₅As, from the electrostatic potential at each side's deep atoms, followed along its slope to the boundary. Only one of the cell's two interfaces is doped. An offset is the edge of In₀.₅Al₀.₅As less that of In₀.₅Ga₀.₅As. It wasn't tried in place of In, Ga or Al or as an interstitial, where it may lie lower.", "dopant_density_in_1e14_per_cm2": 1.44, "segregation_energy_eV": {"from the interior of In₀.₅Ga₀.₅As": {"r2SCAN": 0.0, "HSE06": 0.0}, "from the interior of In₀.₅Al₀.₅As": {"r2SCAN": -0.14, "HSE06": -0.12}}, "band_offset_shift_eV": {"r2SCAN": 0.0, "HSE06": 0.0}, "lowest_site_at_the_interface": {"relaxed_in": "r2SCAN", "place": "the third atomic layer of In₀.₅Ga₀.₅As", "sort": "in place of As", "height_over_the_boundary_A": -2.9, "neighbours": "2 Ga at 2.62 Å and 2 In at 2.74 Å", "replaces_atom": 69}, "partition_energy_eV": {"inside In₀.₅Al₀.₅As less inside In₀.₅Ga₀.₅As": {"r2SCAN": 0.14, "HSE06": 0.12}}, "band_offsets_eV": {"r2SCAN": {"clean": {"valence": -0.21, "conduction": 0.67}, "doped": {"valence": -0.21, "conduction": 0.67}}, "HSE06": {"clean": {"valence": -0.21, "conduction": 0.61}, "doped": {"valence": -0.21, "conduction": 0.61}}}, "at_a_lower_density_in_r2SCAN": {"dopant_density_in_1e14_per_cm2": 0.72, "segregation_energy_eV": {"from the interior of In₀.₅Ga₀.₅As": 0.0, "from the interior of In₀.₅Al₀.₅As": -0.14}, "band_offset_shift_eV": 0.0, "neighbours_at_the_interface": "2 Ga at 2.62 Å and 2 In at 2.75 Å"}, "sites": [{"relaxed_in": "r2SCAN", "place": "the interior of In₀.₅Ga₀.₅As", "sort": "in place of As", "height_over_the_boundary_A": -14.7, "neighbours": "2 Ga at 2.62 Å and 2 In at 2.74 Å", "replaces_atom": 37, "counts_as_the_interface": false, "energy_eV": {"r2SCAN": 0.0, "HSE06": 0.0}}, {"relaxed_in": "r2SCAN", "place": "the seventh atomic layer of In₀.₅Ga₀.₅As", "sort": "in place of As", "height_over_the_boundary_A": -8.8, "neighbours": "2 Ga at 2.61 to 2.62 Å and 2 In at 2.74 Å", "replaces_atom": 53, "counts_as_the_interface": false, "energy_eV": {"r2SCAN": 0.0}}, {"relaxed_in": "r2SCAN", "place": "the third atomic layer of In₀.₅Ga₀.₅As", "sort": "in place of As", "height_over_the_boundary_A": -2.9, "neighbours": "2 Ga at 2.62 Å and 2 In at 2.74 Å", "replaces_atom": 69, "counts_as_the_interface": true, "energy_eV": {"r2SCAN": 0.0, "HSE06": 0.0}, "band_offset_shift_eV": {"r2SCAN": 0.0, "HSE06": 0.0}}, {"relaxed_in": "r2SCAN", "place": "the first atomic layer of In₀.₅Ga₀.₅As", "sort": "in place of As", "height_over_the_boundary_A": 0.0, "neighbours": "1 Ga at 2.61 Å, 1 Al at 2.63 Å and 2 In at 2.74 Å", "replaces_atom": 77, "counts_as_the_interface": true, "energy_eV": {"r2SCAN": 0.07, "HSE06": 0.06}, "band_offset_shift_eV": {"r2SCAN": 0.0, "HSE06": 0.0}}, {"relaxed_in": "r2SCAN", "place": "the second atomic layer of In₀.₅Al₀.₅As", "sort": "in place of As", "height_over_the_boundary_A": 2.9, "neighbours": "2 Al at 2.63 Å and 2 In at 2.74 Å", "replaces_atom": 85, "counts_as_the_interface": true, "energy_eV": {"r2SCAN": 0.14}, "band_offset_shift_eV": {"r2SCAN": 0.0}}, {"relaxed_in": "r2SCAN", "place": "the interior of In₀.₅Al₀.₅As", "sort": "in place of As", "height_over_the_boundary_A": 14.7, "neighbours": "2 Al at 2.63 Å and 2 In at 2.74 Å", "replaces_atom": 117, "counts_as_the_interface": false, "energy_eV": {"r2SCAN": 0.14, "HSE06": 0.12}}], "change_in_an_electrons_potential_energy": {"about": "In r²SCAN, with the dopant on that lowest site: the median over the other atoms in slices of 4 Å, against the deep atoms of In₀.₅Ga₀.₅As.", "height_over_the_boundary_A": [-26, -22, -18, -14, -10, -6, -2, 1, 6, 10, 14, 18, 22, 26, 29], "eV": [0.0, 0.0, 0.0, 0.0, 0.0, -0.01, 0.0, -0.01, 0.0, 0.0, 0.0, 0.0, 0.0, 0.0, 0.0]}, "structures": {"about": "Cartesian positions in Å, both relaxed in r²SCAN. The doped one has the lowest site at the interface, and began from PET-MAD's relaxed structure. Atoms count from 1.", "cell": [[8.3297, 0.0, 0.0], [0.0, 8.3297, 0.0], [0.0, 0.0, 58.8056]], "boundary_z": 28.64, "clean": ["In -0.001 0.000 0.704", "In 4.164 4.165 0.704", "Ga 4.164 0.000 0.711", "Ga -0.001 4.165 0.711", "As 2.163 -0.084 2.178", "As 6.328 4.081 2.178", "As 6.165 0.085 2.178", "As 2.000 4.249 2.178", "In 2.082 2.082 3.646", "In 6.247 6.247 3.646", "Ga 2.082 6.247 3.648", "Ga 6.247 2.082 3.648", "As 4.247 1.999 5.118", "As 0.082 6.164 5.118", "As 4.082 6.330 5.118", "As -0.083 2.166 5.118", "In -0.001 0.000 6.588", "In 4.164 4.165 6.588", "Ga 4.164 0.000 6.588", "Ga -0.001 4.165 6.588", "As 2.165 -0.083 8.059", "As 6.330 4.082 8.059", "As 6.164 0.083 8.059", "As 1.999 4.248 8.059", "In 2.082 2.082 9.529", "In 6.247 6.247 9.529", "Ga 2.082 6.247 9.529", "Ga 6.247 2.082 9.529", "As 4.247 1.999 11.000", "As 0.082 6.164 11.000", "As 4.081 6.330 11.000", "As -0.084 2.165 11.000", "In 0.000 0.000 12.470", "In 4.164 4.165 12.470", "Ga 4.164 0.000 12.470", "Ga -0.001 4.165 12.470", "As 2.165 -0.083 13.941", "As 6.330 4.082 13.941", "As 6.164 0.083 13.941", "As 1.999 4.248 13.941", "In 2.082 2.082 15.411", "In 6.247 6.247 15.411", "Ga 2.082 6.247 15.411", "Ga 6.247 2.082 15.411", "As 4.247 1.999 16.882", "As 0.082 6.164 16.882", "As 4.081 6.330 16.882", "As -0.084 2.165 16.882", "In -0.001 0.000 18.353", "In 4.164 4.165 18.353", "Ga 4.164 0.000 18.352", "Ga -0.001 4.165 18.352", "As 2.165 -0.083 19.823", "As 6.330 4.082 19.823", "As 6.164 0.083 19.823", "As 1.999 4.248 19.823", "In 2.082 2.083 21.294", "In 6.247 6.247 21.294", "Ga 2.082 6.247 21.293", "Ga 6.247 2.082 21.293", "As 4.248 2.000 22.764", "As 0.083 6.165 22.764", "As 4.081 6.330 22.764", "As -0.084 2.165 22.764", "In -0.001 0.000 24.235", "In 4.164 4.165 24.235", "Ga 4.164 0.000 24.233", "Ga -0.001 4.165 24.233", "As 2.166 -0.081 25.704", "As 6.331 4.083 25.704", "As 6.162 0.082 25.704", "As 1.997 4.246 25.704", "In 2.082 2.083 27.178", "In 6.247 6.247 27.178", "Ga 2.082 6.247 27.171", "Ga 6.247 2.082 27.170", "As 4.251 1.997 28.646", "As 0.086 6.162 28.646", "As 4.077 6.333 28.646", "As -0.088 2.168 28.646", "In -0.001 0.000 30.116", "In 4.164 4.165 30.116", "Al 4.164 0.000 30.113", "Al -0.001 4.165 30.113", "As 2.172 -0.088 31.584", "As 6.337 4.077 31.584", "As 6.156 0.088 31.584", "As 1.992 4.253 31.585", "In 2.082 2.082 33.056", "In 6.247 6.247 33.056", "Al 2.082 6.247 33.054", "Al 6.247 2.082 33.054", "As 4.254 1.994 34.525", "As 0.089 6.158 34.525", "As 4.074 6.337 34.525", "As -0.091 2.172 34.525", "In -0.001 0.000 35.995", "In 4.164 4.165 35.995", "Al 4.164 0.000 35.994", "Al -0.001 4.165 35.994", "As 2.171 -0.089 37.464", "As 6.336 4.076 37.464", "As 6.157 0.089 37.465", "As 1.992 4.254 37.465", "In 2.082 2.083 38.934", "In 6.247 6.247 38.934", "Al 2.082 6.248 38.934", "Al 6.247 2.083 38.934", "As 4.254 1.994 40.404", "As 0.089 6.158 40.404", "As 4.075 6.337 40.404", "As -0.090 2.172 40.404", "In -0.001 0.000 41.874", "In 4.164 4.165 41.874", "Al 4.164 0.000 41.874", "Al -0.001 4.165 41.874", "As 2.171 -0.089 43.344", "As 6.336 4.076 43.344", "As 6.157 0.090 43.344", "As 1.993 4.254 43.344", "In 2.082 2.083 44.813", "In 6.247 6.248 44.813", "Al 2.082 6.248 44.814", "Al 6.247 2.083 44.814", "As 4.253 1.993 46.283", "As 0.089 6.158 46.283", "As 4.075 6.337 46.283", "As -0.090 2.172 46.283", "In -0.001 0.000 47.753", "In 4.164 4.165 47.753", "Al 4.164 0.000 47.753", "Al -0.001 4.165 47.753", "As 2.171 -0.089 49.223", "As 6.336 4.076 49.223", "As 6.158 0.090 49.223", "As 1.993 4.255 49.223", "In 2.082 2.083 50.692", "In 6.247 6.248 50.692", "Al 2.082 6.248 50.693", "Al 6.247 2.083 50.693", "As 4.253 1.993 52.163", "As 0.088 6.158 52.163", "As 4.075 6.337 52.163", "As -0.090 2.172 52.163", "In -0.001 0.000 53.631", "In 4.164 4.165 53.631", "Al 4.164 0.000 53.634", "Al -0.001 4.165 53.634", "As 2.170 -0.090 55.103", "As 6.334 4.075 55.103", "As 6.159 0.090 55.103", "As 1.994 4.255 55.103", "In 2.082 2.083 56.571", "In 6.247 6.248 56.571", "Al 2.082 6.248 56.575", "Al 6.247 2.083 56.575", "As 4.250 1.996 58.042", "As 0.085 6.160 58.042", "As 4.079 6.334 58.042", "As -0.086 2.170 58.042"], "doped": ["In 0.006 0.016 0.695", "In 4.171 4.181 0.696", "Ga 4.171 0.016 0.703", "Ga 0.006 4.181 0.703", "As 2.171 -0.067 2.166", "As 6.335 4.098 2.167", "As 6.172 0.102 2.167", "As 2.007 4.267 2.167", "In 2.090 2.100 3.632", "In 6.255 6.265 3.633", "Ga 2.090 6.265 3.634", "Ga 6.255 2.100 3.635", "As 4.255 2.017 5.101", "As 0.091 6.183 5.101", "As 4.090 6.349 5.101", "As -0.075 2.184 5.101", "In 0.009 0.019 6.569", "In 4.173 4.184 6.568", "Ga 4.174 0.019 6.569", "Ga 0.009 4.184 6.568", "As 2.175 -0.063 8.037", "As 6.340 4.102 8.034", "As 6.174 0.103 8.036", "As 2.008 4.268 8.036", "In 2.092 2.103 9.505", "In 6.258 6.266 9.502", "Ga 2.093 6.267 9.504", "Ga 6.258 2.104 9.503", "As 4.259 2.022 10.972", "As 0.092 6.184 10.971", "As 4.093 6.350 10.971", "As -0.074 2.188 10.972", "In 0.008 0.021 12.437", "In 4.177 4.187 12.442", "Ga 4.178 0.021 12.436", "Ga 0.011 4.187 12.442", "As 2.177 -0.061 13.898", "As 6.342 4.105 13.912", "As 6.175 0.105 13.909", "As 2.011 4.271 13.909", "In 2.095 2.100 15.369", "In 6.259 6.271 15.380", "Ga 2.094 6.276 15.370", "Ga 6.259 2.104 15.378", "As 4.255 2.018 16.842", "As 0.100 6.194 16.842", "As 4.089 6.360 16.843", "As -0.066 2.183 16.841", "In 0.012 0.024 18.321", "In 4.159 4.189 18.299", "Ga 4.175 0.024 18.320", "Ga 0.023 4.189 18.299", "As 2.176 -0.061 19.796", "As 6.340 4.105 19.735", "As 6.175 0.106 19.789", "As 2.009 4.269 19.789", "In 2.092 2.105 21.266", "In 6.257 6.243 21.226", "Ga 2.093 6.268 21.265", "Ga 6.258 2.135 21.223", "As 4.280 2.052 22.710", "As 0.075 6.167 22.716", "As 4.111 6.333 22.717", "As -0.094 2.213 22.710", "In -0.088 0.029 24.136", "In 4.168 4.189 24.232", "Ga 4.256 0.033 24.136", "Ga -0.004 4.187 24.224", "Sb 2.161 -0.054 25.701", "As 6.333 4.100 25.704", "As 6.165 0.101 25.699", "As 1.996 4.263 25.707", "In 2.069 2.190 27.275", "In 6.239 6.263 27.180", "Ga 2.066 6.179 27.262", "Ga 6.241 2.104 27.178", "As 4.266 2.022 28.690", "As 0.053 6.149 28.696", "As 4.090 6.322 28.690", "As -0.119 2.194 28.697", "In -0.005 0.008 30.143", "In 4.188 4.173 30.181", "Al 4.163 0.007 30.139", "Al -0.030 4.172 30.179", "As 2.169 -0.081 31.609", "As 6.334 4.086 31.667", "As 6.153 0.097 31.617", "As 1.989 4.260 31.616", "In 2.076 2.088 33.086", "In 6.242 6.270 33.107", "Al 2.077 6.255 33.084", "Al 6.241 2.079 33.104", "As 4.243 1.995 34.562", "As 0.090 6.169 34.562", "As 4.064 6.347 34.562", "As -0.090 2.174 34.563", "In 0.001 0.006 36.035", "In 4.159 4.171 36.025", "Al 4.156 0.006 36.033", "Al -0.003 4.172 36.025", "As 2.168 -0.082 37.505", "As 6.332 4.083 37.491", "As 6.154 0.096 37.495", "As 1.989 4.262 37.495", "In 2.079 2.093 38.966", "In 6.243 6.254 38.962", "Al 2.079 6.253 38.966", "Al 6.243 2.090 38.961", "As 4.252 2.002 40.431", "As 0.084 6.165 40.431", "As 4.073 6.344 40.431", "As -0.094 2.181 40.430", "In -0.003 0.009 41.897", "In 4.164 4.173 41.899", "Al 4.163 0.009 41.897", "Al -0.003 4.173 41.899", "As 2.169 -0.080 43.364", "As 6.334 4.085 43.367", "As 6.156 0.099 43.365", "As 1.991 4.264 43.365", "In 2.081 2.092 44.832", "In 6.246 6.258 44.833", "Al 2.081 6.257 44.832", "Al 6.246 2.092 44.833", "As 4.253 2.004 46.300", "As 0.089 6.169 46.299", "As 4.074 6.348 46.299", "As -0.090 2.182 46.300", "In 0.001 0.011 47.767", "In 4.165 4.176 47.766", "Al 4.165 0.011 47.767", "Al 0.000 4.176 47.767", "As 2.172 -0.077 49.234", "As 6.337 4.088 49.234", "As 6.159 0.101 49.234", "As 1.994 4.266 49.234", "In 2.084 2.095 50.701", "In 6.249 6.259 50.701", "Al 2.084 6.259 50.701", "Al 6.249 2.095 50.701", "As 4.256 2.006 52.168", "As 0.091 6.171 52.168", "As 4.078 6.350 52.168", "As -0.087 2.186 52.168", "In 0.003 0.014 53.634", "In 4.168 4.178 53.634", "Al 4.168 0.013 53.637", "Al 0.003 4.178 53.636", "As 2.174 -0.076 55.103", "As 6.339 4.089 55.103", "As 6.163 0.105 55.103", "As 1.998 4.269 55.103", "In 2.087 2.097 56.568", "In 6.252 6.262 56.568", "Al 2.087 6.262 56.572", "Al 6.252 2.097 56.572", "As 4.255 2.011 58.036", "As 0.091 6.176 58.036", "As 4.084 6.350 58.036", "As -0.081 2.186 58.036"]}, "run_times": ["r²SCAN relaxation in our DFT code, 7 runs (160 atoms): 321 to 412 s each on 16 vCPUs (AMD EPYC).", "search of the dopant's sites with the learned potential PET-MAD (160 atoms): 132 s on 16 vCPUs (Intel Xeon).", "r²SCAN single point in our DFT code, 11 runs (160 to 320 atoms): 126 to 695 s each on 32 vCPUs (AMD EPYC).", "HSE06 single point in our DFT code, 10 runs (160 atoms): 171 to 214 s each on 32 vCPUs (AMD EPYC).", "r²SCAN single point in our DFT code, 10 runs (160 atoms): 85 to 178 s each on 16 vCPUs (AMD EPYC).", "r²SCAN relaxation in our DFT code, 4 runs (320 atoms): 137 to 502 s each on 32 vCPUs (AMD EPYC).", "r²SCAN band edges of a bulk crystal in our DFT code, 4 runs (8 atoms): 7 to 19 s each on 16 vCPUs (AMD EPYC).", "HSE06 band edges of a bulk crystal in our DFT code, 2 runs (8 atoms): 29 to 33 s each on 16 vCPUs (AMD EPYC)."]}